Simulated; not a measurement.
{"formula": "In2Se3", "space_group": "Imm2", "property": "Seebeck coefficient against doping and temperature", "of": {"carriers": "holes"}, "method": {"name": "Boltzmann equation at a constant relaxation time, on HSE06's bands with spin–orbit coupling, as our own script fitted them to its levels and r²SCAN's", "program": "The DFT code and BoltzTraP2 26.3.1", "known_error": "In our tests on 16 doped crystals with gaps under 1 eV in r²SCAN, it missed 66 measured coefficients by 20 μV/K in the median, and nine in ten by under 70."}, "notes": ["BoltzTraP2 interpolated the bands from 258 k-points that symmetry leaves distinct, and misses further points near the edges by about 1 meV.", "Each mass is that of one parabolic band with as many holes and the same conductivity or Seebeck coefficient.", "While one sign of carrier conducts, the coefficient depends on how the relaxation time changes with energy, and not on its length. The second set of values has scattering in proportion to the density of states, which in doped crystals missed measurements by more, nearly always falling short, and sometimes had the wrong sign.", "The highest power factor is sought among the dopings of 10¹⁷ to 10²¹ per cm³ that give the coefficient the carriers' own sign, and leave the Fermi level within 0.5 eV of the gap.", "Doping only moves the Fermi level in the static crystal's bands, which is crude at 10²¹ per cm³. Phonon drag and polarons are left out, and whether the crystal can be so doped or so heated isn't calculated."], "caution": "Some of these results are doubtful; see the notes after them.", "values": {"net_doping_per_cm3": [1e+18, 1e+19, 1e+20, 1e+21], "seebeck_coefficient_microvolt_per_K": {"300 K": [575, 376, 181, 35], "600 K": [639, 440, 243, 68], "900 K": [666, 478, 281, 95]}, "seebeck_coefficient_with_scattering_by_density_of_states_microvolt_per_K": {"300 K": [542, 346, 161, 15], "600 K": [612, 414, 218, 36], "900 K": [370, 445, 251, 60]}, "seebeck_coefficient_by_axis_microvolt_per_K": {"a": {"300 K": [575, 377, 182, 36], "600 K": [640, 442, 244, 71], "900 K": [674, 480, 283, 99]}, "b": {"300 K": [549, 352, 166, 31], "600 K": [627, 430, 235, 63], "900 K": [470, 474, 280, 110]}, "c": {"300 K": [574, 376, 181, 29], "600 K": [635, 436, 238, 51], "900 K": [645, 467, 268, 71]}}, "conductivity_over_relaxation_time_1e18_per_ohm_m_s": {"300 K": [0.034, 0.34, 3.4, 26], "600 K": [0.032, 0.31, 3.1, 25], "900 K": [0.029, 0.28, 2.8, 23]}, "conductivity_over_relaxation_time_by_axis_1e18_per_ohm_m_s": {"a": {"300 K": [0.082, 0.82, 8.2, 65], "600 K": [0.077, 0.77, 7.6, 61], "900 K": [0.07, 0.69, 6.8, 57]}, "b": {"300 K": [0.0017, 0.016, 0.15, 1.0], "600 K": [0.0013, 0.013, 0.13, 0.96], "900 K": [0.0013, 0.012, 0.11, 0.89]}, "c": {"300 K": [0.018, 0.18, 1.8, 13], "600 K": [0.016, 0.16, 1.6, 12], "900 K": [0.014, 0.14, 1.4, 10]}}, "undoped_seebeck_coefficient_microvolt_per_K": {"600 K": -640, "900 K": -433}, "undoped_seebeck_coefficient_with_scattering_by_density_of_states_microvolt_per_K": {"600 K": -930, "900 K": -616}, "undoped_seebeck_coefficient_by_axis_microvolt_per_K": {"a": {"600 K": -334, "900 K": -210}, "b": {"600 K": -976, "900 K": -672}, "c": {"600 K": -794, "900 K": -549}}, "undoped_conductivity_over_relaxation_time_1e18_per_ohm_m_s": {"600 K": 9.4e-05, "900 K": 0.0063}, "undoped_conductivity_over_relaxation_time_by_axis_1e18_per_ohm_m_s": {"a": {"600 K": 0.00012, "900 K": 0.0082}, "b": {"600 K": 7.2e-05, "900 K": 0.0048}, "c": {"600 K": 8.7e-05, "900 K": 0.0058}}, "undoped_carriers_of_each_sign_per_cm3": {"600 K": 470000000000000.0, "900 K": 3.4e+16}, "fermi_level_below_the_valence_band_top_eV": {"300 K": [-0.11, -0.05, 0.02, 0.21], "600 K": [-0.27, -0.15, -0.02, 0.2], "900 K": [-0.45, -0.27, -0.08, 0.18]}, "conductivity_mass_in_electron_masses": {"300 K": [0.83, 0.83, 0.83, 1.1], "600 K": [0.89, 0.89, 0.91, 1.1], "900 K": [1.0, 1.0, 1.0, 1.2]}, "seebeck_mass_in_electron_masses": {"300 K": [1.9, 1.9, 1.8, 1.2], "600 K": [1.5, 1.5, 1.5, 1.2], "900 K": [1.4, 1.4, 1.3, 1.1]}, "highest_power_factor_over_relaxation_time_1e10_W_per_m_K2_s": {"300 K": 11, "600 K": 21, "900 K": 28}, "doping_at_that_power_factor_per_cm3": {"300 K": 1e+20, "600 K": 2e+20, "900 K": 3e+20}, "seebeck_coefficient_at_that_power_factor_microvolt_per_K": {"300 K": 165, "600 K": 172, "900 K": 178}, "gap_of_these_bands_eV": 1.14}, "structure": {"cell": {"a": 4.084, "b": 12.31, "c": 5.777}, "sites": [["In", "4d", 0, 0.1584, 0], ["Se", "2a", 0, 0, 0.2767], ["Se", "4d", 0, 0.3473, 0.2102]], "relaxed_in": "r²SCAN+rVV10", "starting_structure": "a guess, made by putting other elements into another crystal's structure, and relaxing or resizing it with learned potentials"}, "ground_state": {"method": "r²SCAN+rVV10", "program": "dft", "energy_above_hull_meV_per_atom": 14, "magnetic_order": "none"}, "notes_on_the_results": {"notes": ["The bands are r²SCAN's, corrected by a fit to HSE06's own levels at 55 k-points. Near the edges the fit misses a point that is left out of it by about 2 meV, on average.", "The bands have a gap of 1.14 eV, against a gap of 0.67 eV in r²SCAN with spin–orbit coupling.", "Within 0.3 eV of their top, the valence bands have maxima at the zone-boundary point k = (0, 1, 0) (one valley). Here k is in the reciprocal axes of the conventional cell. Valleys with a barrier of under 15 meV between them count as one.", "The undoped crystal's own electrons and holes change the coefficient by 10 μV/K or more up to 10¹⁸ per cm³ at 900 K, and the second set's often at heavier doping and lower temperature too. Those values hang on the gap, and on giving electrons and holes the same relaxation time.", "The undoped values hang on the gap, and the coefficient above all on the assumption that electrons and holes have the same relaxation time. At 600 and 900 K they hold only for a perfect crystal, since a real one's defects can outnumber so few carriers. At 600 K the coefficient can be tens of μV/K off, since the sums count no state over 18 kT from the Fermi level. At 300 K the gap is too wide for the sums to give them.", "The values without an axis are for grains of all orientations side by side. It can conduct under 5% as well along b as it does at best, so the coefficient there is of little use, and a few carriers of the other sign can set it.", "The remaining notes are on the crystal's structure and ground state.", "The crystal lies 14 meV per atom above another structure of this formula, one built by analogy with a form of In₂S₃, in space group I4_1/amd.", "Another structure of this formula, a measured one (COD 2106380) in space group P6_1, lies 10 meV per atom below the crystal.", "At its size, the gap in r²SCAN+rVV10 is typically 20 to 40% too narrow, by our tests, and can be under half the real one."]}, "run_times": {"this_property": ["r²SCAN single point, 2 runs (5 atoms): 4 s (64 k-points) and 12 s (243 k-points) on 4 vCPUs.", "r²SCAN single point with band energies, 2 runs (5 atoms, 144 k-points): 8 s (bands at 8 k-points) and 21 s (bands at 163 k-points) on 4 vCPUs.", "r²SCAN+SOC single point with band energies, 3 runs (5 atoms, 135 k-points): from 9 s (bands at 50 k-points) to 20 s (bands at 102 k-points) on 16 vCPUs (AMD EPYC), summing to 47 s.", "r²SCAN+SOC single point with band energies, 3 runs (5 atoms, 135 k-points): from 23 s (bands at 16 k-points) to 26 s (bands at 12 k-points) on 4 vCPUs (AMD EPYC), summing to 75 s.", "Gaussian-process model of a hybrid's correction to the bands, 3 runs: 1 to 2 s each on 4 vCPUs (Intel Xeon), summing to 4 s.", "HSE06+SOC single point with band energies, 2 runs (5 atoms, 36 k-points, light settings): 71 s (bands at 19 k-points) and 73 s (bands at 24 k-points) on 16 vCPUs (AMD EPYC).", "BoltzTraP2, band interpolation and Boltzmann transport (5 atoms, 8 bands, 258 irreducible k-points): 11 s on 4 vCPUs (Intel Xeon).", "BoltzTraP2, band interpolation and search for valleys (5 atoms, 8 bands, 258 irreducible k-points): 9 s on 4 vCPUs (Intel Xeon).", "Together these used 61 vCPU-minutes."]}}